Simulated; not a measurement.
{"formula": "LiTl2Np3O12", "space_group": "R-3m", "property": "band gap", "method": {"name": "HSE06, without phonons or spin–orbit coupling, but for the values that name the coupling", "program": "dft", "known_error": "In our three tests on gaps that end in an empty f level, HSE06 without spin–orbit coupling lay 0 to 1.1 eV above the measured optical gap."}, "notes": ["The change that spin–orbit coupling makes to the gap is from HSE06 made self-consistent with it.", "The remaining notes are on the crystal's structure and ground state.", "The ground state's two gaps alone don't show whether spin–orbit coupling has inverted the bands."], "structure": {"cell": {"a": 7.844, "c": 17.142}, "sites": [["Li", "3a", 0, 0, 0], ["Tl", "6c", 0, 0, 0.39], ["Np", "9d", 0.5, 0, 0.5], ["O", "18h", 0.1263, 0.8737, 0.9335], ["O", "18h", 0.1326, 0.8674, 0.1941]], "relaxed_in": "r²SCAN", "starting_structure": "a calculated one from the Alexandria database"}, "values": {"band_gap_eV": 2.6, "gap_type": "direct", "valence_top_at": "Γ", "conduction_bottom_at": "Γ", "least_direct_gap_eV": 2.6, "band_gap_with_spin_orbit_eV": 2.16, "gap_type_with_spin_orbit": "indirect, but nearly direct", "least_direct_gap_with_spin_orbit_eV": 2.18}, "ground_state": {"method": "r²SCAN", "program": "dft", "energy_above_hull_meV_per_atom": 87, "band_gap_eV": 1.05, "band_gap_with_spin_orbit_eV": 0.69, "magnetic_order": "none"}, "run_times": {"this_property": ["HSE06 single point (18 atoms, 4×4×4 k-mesh): 69 s on 16 vCPUs (Intel Xeon).", "HSE06 single point with band energies, 2 runs (18 atoms): 43 s (3×3×3 k-mesh, bands at 3 k-points) and 1.9 min (50 k-points, bands at 2 k-points) on 16 vCPUs.", "HSE06+SOC single point (18 atoms, 50 k-points): 13 min on 16 vCPUs (Intel Xeon).", "Together these used 4.5 vCPU-hours."]}}